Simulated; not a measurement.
{"formula": "Eu(ClO4)3", "space_group": "P6_3/m", "property": "phonon spectrum", "method": {"name": "harmonic phonons by finite displacements in r²SCAN", "program": "The DFT code for the forces and phonopy 4.13 for the interpolation, with our own scripts for the force constants and sums"}, "notes": ["Its magnetic state has less symmetry than its space group, as has any distortion that comes with it, which can split modes, and where it makes two kinds of one named point, the softer is listed.", "The zone's boundary is listed only where a wave doubles the cell.", "A negative frequency is an imaginary one.", "Wavevectors q are in the reciprocal axes of the conventional cell.", "The remaining notes are on the crystal's structure and ground state.", "r²SCAN puts Eu's filled 4f levels too high, which narrows the gap of a compound of divalent Eu or closes it, and its volume can be 5% too small. It also binds trivalent Eu too weakly, by about 0.6 eV for each Eu atom beyond its usual error, in our test against measurement.", "Beside the open 4f shell of trivalent Ce, Eu or Yb, the gap in r²SCAN usually opens at the 4f levels, and was 4 to 8 times too narrow in our tests on five oxides.", "r²SCAN can choose the wrong magnetic order, or give one to a crystal that really has none."], "caution": "Some of these results are doubtful; see the notes after them.", "values": {"has_imaginary_modes": null, "most_imaginary_frequency_cm-1": null, "most_imaginary_at": null, "highest_frequency_cm-1": null, "optical_frequencies_at_gamma_cm-1": null, "frequencies_at_zone_boundary_cm-1": null, "dispersion_cm-1": null, "density_of_states": null, "mean_frequency_cm-1": null, "zero_point_energy_meV_per_atom": null, "vibrational_entropy_J_per_K_mol_atoms": null, "isochoric_heat_capacity_J_per_K_mol_atoms": null}, "structure": {"cell": {"a": 9.317, "c": 5.79}, "sites": [["Eu", "2c", "1/3", "2/3", 0.25], ["Cl", "6h", 0.3876, 0.0945, 0.25], ["O", "6h", 0.0241, 0.4696, 0.25], ["O", "6h", 0.2134, 0.0176, 0.25], ["O", "12i", 0.2007, 0.7451, 0.5476]], "relaxed_in": "r²SCAN", "starting_structure": "a measured one from the Crystallography Open Database"}, "ground_state": {"method": "r²SCAN", "program": "dft", "energy_above_hull_meV_per_atom": 124, "magnetic_order": "ferromagnetic", "kind_of_order_is_decided_in_this_method": false}, "notes_on_the_results": {"notes": ["Harmonic force constants are symmetric, but those from this crystal's frozen waves depart from that by up to 4.4 eV/Å², where under 0.01 is usual. So the waves' forces are unsound, perhaps because the electrons didn't keep one state as the atoms moved, and they don't show whether the crystal would distort. None of the spectrum's numbers counts as a value.", "The force constants are from frozen waves at 8 distinct wavevectors, on a superlattice that is at least 11 Å across. One more wave was calculated, where the interpolation was imaginary. 3 further waves were calculated apart, and the interpolation doesn't use them.", "With so small a gap the electrons are smeared by 0.15 eV, as a metal's are, which can put some of them across it.", "The band gap in r²SCAN is too small for Born charges, so the LO–TO splitting is left out near Γ, and the top of each band of modes may be too low. So may the highest frequency, and any gap between the bands may be too wide or not be real.", "There are imaginary modes at 12 of the 12 wavevectors that were calculated. The lowest calculated mode is 291i cm⁻¹ at q = (1/2, 0, 1/4). It has 71% of its kinetic energy on O, 18% on Eu and 11% on Cl. O moves furthest.", "The sums over the modes don't count as values, since they need every mode to be real. With every imaginary mode, which is 4.2% of all, taken as a real one of the same size, the sums over the zone give a mean frequency of 490 cm⁻¹, a zero-point energy of 91.1 meV per atom, and at 298 K an entropy of 20.2 and a heat capacity of 16.1 J/(K·mol of atoms). The lowest gap in the spectrum runs from 232 to 417 cm⁻¹.", "The forces are those of its calculated ferromagnetic order at 0 K.", "The dispersion's lines are in the reciprocal axes of the conventional cell, and run from Γ up to the wave that doubles the primitive cell. A point with * is interpolated, which is least sure for the lowest branches, and can make a real mode imaginary. The moments make some equivalent directions unlike. Each line is only one of those, and its indices don't say which. Here the interpolation may well make the lowest modes too soft. Without the LO–TO splitting, its longitudinal modes may be too low at ζ = 0, and any interpolated point is less sure. Only the lowest and the highest modes are listed, and … stands for the rest.", "The remaining notes are on the crystal's structure and ground state.", "Learned potentials relaxed some other structures of this formula and put them higher, and DFT didn't calculate them, so one may still be lower.", "Its Eu has a moment of about 6 μB, which marks it as trivalent, or nearly so. The real trivalent ion has no moment in its ground state, since its orbital moment, which is left out here, cancels its spin. r²SCAN also puts its one empty majority-spin 4f level at or just above the Fermi level, which closes any real gap or makes it far too narrow.", "The magnetic order is undecided, since the lowest states are too close to rank with confidence.", "A distortion to a lower symmetry shifts atoms by up to 0.02 Å, which is averaged out in the structure that is given."], "on_the_method": {"known_error": "This calculation's forces are unsound, so the errors that the method had in our tests don't apply to it."}}, "run_times": {"this_property": ["r²SCAN single point, 413 runs (spin-polarised): from 40 s (32 atoms, 96 k-points) to 7.3 min (128 atoms, 24 k-points) on 16 vCPUs, summing to 23 h.", "phonopy, phonon spectrum and thermal properties from given force constants (32 atoms): 3 s on 4 vCPUs (AMD EPYC).", "phonopy, phonon density of states from given force constants (32 atoms): 2 s on 4 vCPUs (AMD EPYC).", "phonopy, phonon dispersion from given force constants (32 atoms): 2 s on 4 vCPUs (AMD EPYC).", "Together these used 367 vCPU-hours."]}}